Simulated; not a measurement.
{"formula": "Ti5Ge2Sb", "space_group": "I4/mcm", "property": "orbital make-up of the electronic states", "method": {"name": "r²SCAN, with Löwdin's projections of the states", "program": "our DFT code", "known_error": "In our tests on 61 crystals, our DFT code and VASP agreed within 0.05 eV on a centre and 1 point on a share nine times in ten, but another choice of orbitals often changes a share by 10 to 60% of itself, and typically moves a centre by 0.1 eV, or by 0.3 for an early metal's d and 0.7 for a metal's p."}, "notes": ["Our DFT code projects the states on free atoms' orbitals, made orthogonal by Löwdin's method, and our own script averages over energy, so counts and shares are approximate.", "A shell's centre is the mean energy of the middle 80% of its filled states, over all its element's atoms, and its marks are the means around their 10% and 90% points. Its count includes its share of the bonds, so a formally empty shell has one too.", "Energies are from the Fermi level, and states are counted down to −17 eV. A shell may have gaps between its marks, so its centre is a mean and needn't be a level. Weight in a distant band can pull a mark far out, and the centre too.", "Densities of states are of both spins, and are converged to about 5%, except beside narrow peaks and in dips. Those at the Fermi level are averaged over about 0.1 eV, so beside a steep edge they take in its tail.", "The rest of the states lies in shells that aren't named, such as most elements' outer s, or in no orbital, as between the atoms. Most metals' empty p shells aren't projected on, so their neighbours' counts and shares take in part of that weight.", "These states are calculated without spin–orbit coupling, which would split Sb 5p."], "structure": {"cell": {"a": 6.707, "c": 12.012}, "sites": [["Ti", "4c", 0, 0, 0], ["Ti", "16l", 0.1587, 0.6587, 0.1482], ["Ge", "8h", 0.3603, 0.8603, 0], ["Sb", "4a", 0, 0, 0.25]], "relaxed_in": "r²SCAN", "starting_structure": "a calculated one from the Alexandria database"}, "values": {"filled_shells": {"Ti 3d": {"electrons_per_atom": 3.0, "centre_eV": -1.33, "lower_mark_eV": -4.5, "upper_mark_eV": -0.2}, "Ge 4s": {"electrons_per_atom": 1.4, "centre_eV": -9.06, "lower_mark_eV": -10.7, "upper_mark_eV": -5.9}, "Ge 4p": {"electrons_per_atom": 3.2, "centre_eV": -3.09, "lower_mark_eV": -5.9, "upper_mark_eV": -1.4}, "Sb 5s": {"electrons_per_atom": 1.5, "centre_eV": -10.32, "lower_mark_eV": -11.0, "upper_mark_eV": -8.3}, "Sb 5p": {"electrons_per_atom": 3.8, "centre_eV": -3.7, "lower_mark_eV": -5.1, "upper_mark_eV": -2.1}}, "states_at_the_fermi_level_per_eV_per_atom": 0.93, "mean_states_per_eV_per_atom_in_ranges_from_the_fermi_level": {"−1.5 to 0 eV": 0.91, "−0.3 to 0 eV": 1.22, "0 to 0.3 eV": 0.69, "0 to 1.5 eV": 0.62}, "shares_at_the_fermi_level_percent": {"Ti 3d": 88, "Ge 4p": 4, "Sb 5p": 1, "the rest": 7}, "states_at_the_fermi_level_per_eV_per_atom_of_its_element": {"Ti 3d": 1.31, "Ge 4s": 0.009, "Ge 4p": 0.13, "Sb 5s": 0.014, "Sb 5p": 0.067}}, "ground_state": {"method": "r²SCAN", "program": "our DFT code", "energy_above_hull_meV_per_atom": 26, "magnetic_order": "none"}, "notes_on_the_results": {"notes": ["Within 1.5 eV of the Fermi level the density of states, per eV and atom and averaged over about 0.1 eV, is highest (1.57) at −0.50 eV. It stays above half of that from −0.83 to +0.08 eV. Within 1.5 eV of the Fermi level it is lowest (0.11) at the lower end of that range."]}, "run_times": {"this_property": ["Our DFT code, r²SCAN single point with density of states (16 atoms, 6×6×6 k-mesh, 11×11×11 k-mesh for the density of states): 26 s on 16 vCPUs (AMD EPYC)."]}}